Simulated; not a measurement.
{"formula": "CuIrF6", "space_group": "C2/c", "property": "band gap", "method": {"name": "HSE06, without phonons or spin–orbit coupling", "program": "The DFT code (and the DFT code for the ground state's spin–orbit coupling)", "known_error": "In our tests on 44 magnetic insulators of 3d metals, HSE06 missed the measured gap, mostly an edge of absorption, by 0.7 eV on average, and was usually too wide."}, "notes": ["The least direct gap is taken within one spin.", "HSE06 with spin–orbit coupling isn't set up here for magnets.", "Spin–orbit coupling, which is left out, may change this gap.", "An atomic sphere holds only a third to three quarters of a 4d or 5d ion's spin.", "Coordinates of k are in the reciprocal axes of the conventional cell.", "The remaining notes are on the crystal's structure and ground state.", "The magnetic orders were compared without spin–orbit coupling, which is strong on Ir, and can change which is lowest.", "r²SCAN can choose the wrong magnetic order, or give one to a crystal that really has none."], "structure": {"cell": {"a": 4.867, "b": 8.532, "c": 9.318, "beta": 93.46}, "sites": [["Cu", "4e", 0, 0.3413, 0.25], ["Ir", "4a", 0, 0, 0], ["F", "8f", 0.1587, 0.1597, 0.1249], ["F", "8f", 0.1774, 0.1633, 0.6254], ["F", "8f", 0.1855, 0.4937, 0.1155]], "relaxed_in": "r²SCAN", "starting_structure": "a calculated one from the Alexandria database"}, "values": {"band_gap_eV": 2.0, "gap_type": "indirect", "valence_top_at": "Γ", "conduction_bottom_at": "zone-boundary point k = (0, 1, 0)", "least_direct_gap_eV": 2.06, "least_direct_gap_at": "zone-boundary point k = (0, 1, 0)", "band_gap_with_spin_orbit_eV": null, "sizes_of_the_largest_moments_within_atomic_spheres_μB": {"Cu": 0.83, "Ir": 0.54}}, "ground_state": {"method": "r²SCAN", "program": "The DFT code, and the DFT code for spin–orbit coupling, in r²SCAN's locally collinear form", "energy_above_hull_meV_per_atom": null, "band_gap_eV": 0.24, "band_gap_with_spin_orbit_eV": 0.41, "magnetic_order": "ferromagnetic"}, "notes_on_the_results": {"notes": ["Both edges belong to the minority spin.", "The remaining notes are on the crystal's structure and ground state.", "The crystal's relaxation began in space group P-31c with 16 atoms in the primitive cell, and didn't keep that symmetry.", "The two runs' gaps are 0.45 eV with the coupling and 0.29 eV without it, and the gap that is given adds that change to the ground state's own. With the coupling, single spins ended up to 56° from their starting order and axis, so its changes include that.", "With spin–orbit coupling, Ir's spin density can point many ways within each atom, and r²SCAN has no unique form for that. The run with it takes the locally collinear form, which follows the spin's direction at each point. The gap and Ir's spin can depend strongly on that choice, and on the code. The projected form, which is the DFT code's default and takes only the spin along one axis, tends to give narrower gaps, and the multicollinear form wider ones. None is known to be the most accurate."]}, "run_times": {"this_property": ["HSE06 single point with band energies, 2 runs (16 atoms, 45 k-points, spin-polarised): 53 s (bands at 5 k-points) and 59 s (bands at 10 k-points) on 16 vCPUs (AMD EPYC)."]}}